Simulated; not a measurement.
{"formula": "RbTl2MnBr6", "space_group": "P1", "property": "refractive index and optical absorption", "method": {"name": "r²SCAN+U+rVV10 by independent particles, moved to HSE06's gap, without excitons, local fields, phonons or spin–orbit coupling", "program": "dft", "known_error": "We have no test on magnets, and in our tests on 54 other crystals with direct gaps over 1.2 eV, it missed the refractive index measured below the gap by 3% on average."}, "notes": ["HSE06 can hold up moments and open a false gap in a compound that is really a metal, as many with one d electron or a mixed valence are.", "The onsets share the error of HSE06's gap. In our tests on 44 magnetic insulators of 3d metals, HSE06 missed the measured gap, mostly an edge of absorption, by 0.7 eV on average, and was usually too wide.", "Coordinates of k are in the reciprocal axes of the conventional cell.", "The remaining notes are on the crystal's structure and ground state.", "In our tests on five chlorides and bromides, the gap in r²SCAN with a U was up to 1.5 eV too narrow.", "r²SCAN+U+rVV10 can choose the wrong magnetic order, or give one to a crystal that really has none."], "caution": "Some of these results are doubtful; see the notes after them.", "structure": {"cell": {"a": 10.946, "b": 8.771, "c": 10.415, "alpha": 91.73, "beta": 92.44, "gamma": 138.53}, "sites": [["Rb", "1a", 0, 0, 0], ["Rb", "1a", 0.6037, 0.0427, 0.4826], ["Tl", "1a", 0.0893, 0.4708, 0.7594], ["Tl", "1a", 0.1101, 0.6165, 0.2455], ["Tl", "1a", 0.5117, 0.528, 0.2608], ["Tl", "1a", 0.6558, 0.515, 0.7447], ["Mn", "1a", 0.0947, 0.0348, 0.5096], ["Mn", "1a", 0.5981, 0.0458, 0.0051], ["Br", "1a", 0.2071, 0.207, 0.7347], ["Br", "1a", 0.2471, 0.4551, 0.4393], ["Br", "1a", 0.2968, 0.5695, 0.0412], ["Br", "1a", 0.3972, 0.1885, 0.4854], ["Br", "1a", 0.4083, 0.0123, 0.836], ["Br", "1a", 0.5049, 0.1393, 0.1756], ["Br", "1a", 0.684, 0.9436, 0.8325], ["Br", "1a", 0.7771, 0.0623, 0.1797], ["Br", "1a", 0.7915, 0.8774, 0.5302], ["Br", "1a", 0.8986, 0.5139, 0.9723], ["Br", "1a", 0.94, 0.6117, 0.5773], ["Br", "1a", 0.9854, 0.8603, 0.2852]], "relaxed_in": "r²SCAN+U+rVV10 (U = 1.7 eV on Mn)", "starting_structure": "a calculated one from the Alexandria database"}, "values": {"refractive_index_at_long_wavelengths": 2.31, "electronic_permittivity": 5.31, "refractive_index_at_589_nm": 2.02, "refractive_index_at_589_nm_by_polarisation": {"at 10° from a": 1.89, "nearly perpendicular to the ac plane": 1.97, "nearly perpendicular to the ab plane": 2.25}, "birefringence_at_long_wavelengths": 0.348, "birefringence_at_589_nm": 0.361, "abbe_number": null, "onset_of_direct_absorption_at_1_per_μm_eV": 0.91, "onset_above_band_gap_eV": 0.11, "onset_of_direct_absorption_at_10_per_μm_eV": 1.86, "direct_absorption_at_589_nm_per_μm": 12, "efficiency_of_an_ideal_solar_cell_0.5_μm_thick_by_direct_absorption_percent": 24.7}, "ground_state": {"method": "r²SCAN+U+rVV10", "program": "dft", "energy_above_hull_meV_per_atom": 95, "magnetic_order": "ferromagnetic", "kind_of_order_is_decided_in_this_method": false}, "notes_on_the_results": {"notes": ["Every transition is moved up by 0.61 eV, which makes the least direct gap 0.91 eV, as in HSE06. The band gap in HSE06 is 0.81 eV, and without phonons nothing is absorbed between the two.", "The transition across r²SCAN+U+rVV10's least direct gap, at a point near k = (0.06, −0.02, 0.43), is weak: its Kane energy 2|p|²/m is 0.01 eV, as a mean over polarisations. No transition at that point up to 3.0 eV higher has a mean Kane energy of 1 eV.", "The polarisations' onsets lie close together: their spread, from where one reaches 1 per μm to where all do, is 0.02 eV.", "Up to 8 eV, the mean ε₂, smoothed by 0.1 eV, has peaks of 2.3 at 1.2 eV, 2.5 at 1.9 eV, 1.8 at 4.0 eV and 5.3 at 6.5 eV.", "Light of 589 nm lies above the direct gap, so the index there is the real part of a complex one, which we haven't tested and which can change fast with the wavelength. The mean index doesn't rise from 656 nm to 486, where it is 2.28 and 1.81, so it has no Abbe number.", "Sunlight (AM1.5G) offers 54.0 mA/cm² above the band gap of 0.81 eV, of which a film 500 nm thick on a mirror, with no reflection at its front, absorbs 51.3 by direct transitions. With only the radiative loss of a perfect absorber with that gap, a film's efficiency would be 24.7%. That is as uncertain as the absorption near the edge.", "The shift exceeds the gap that it corrects, so the strength of the absorption near the edge is uncertain. Where that absorption is strong, the index is uncertain too, even at long wavelengths. In a magnet one shift for all transitions is crude, and those within an ion's own shell, which colour many such crystals, are missing. If p, d or f levels of Tl form a band edge, spin–orbit coupling mixes them, which can brighten a weak or forbidden transition, though not one that parity forbids.", "The remaining notes are on the crystal's structure and ground state.", "The crystal's relaxation began in space group P1 with 10 atoms in the primitive cell, and didn't keep that symmetry.", "The magnetic order is undecided, since an order that lay near or below parallel spins in rougher runs has no final run on this structure."]}, "run_times": {"this_property": ["HSE06 single point with band energies, 4 runs (20 atoms, 12 k-points, spin-polarised): from 96 s (bands at 9 k-points) to 3.1 min (bands at 15 k-points) on 32 vCPUs (Intel Xeon), summing to 9.7 min.", "PBEsol+U single point, 2 runs (20 atoms, 4 k-points, spin-polarised): 19 to 21 s each on 4 vCPUs (Intel Xeon).", "PBEsol+U search for the lowest filling of the orbitals (20 atoms, 4 k-points, spin-polarised, light settings): 38 s on 4 vCPUs (Intel Xeon).", "r²SCAN+U+rVV10 single point with independent-particle optics (20 atoms, 60 k-points, 219 bands, k·p interpolation between the k-points, spin-polarised): 5.7 min on 16 vCPUs (Intel Xeon).", "r²SCAN+U+rVV10 single point with independent-particle optics (20 atoms, 60 k-points, 1 k-point for the optics, 37 empty bands, spin-polarised): 2.7 min on 16 vCPUs (Intel Xeon).", "Together these used 7.5 vCPU-hours."]}}